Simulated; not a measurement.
{"formula": "Ca2Ir4ZnAs3", "space_group": "P-4m2", "property": "relaxed structure and formation energy", "method": {"name": "r²SCAN", "program": "our DFT code", "known_error": "On compounds other than oxides and halides in our tests, it missed measured formation enthalpies by 0.06 eV per atom and volumes by 1.6% on average. Its competing phases and elements may have used any of our builds. Put on one zero, their energies agreed within 0.13 meV per atom in nine of ten, but about one magnetic run in fifty ended in another state."}, "notes": ["A learned potential took the relaxation's first steps, and DFT finished it. No distortion of lower symmetry was looked for, except any that an order of spins or orbitals brings, so the crystal may be unstable against one.", "The values with spin–orbit coupling rest on a further run, with no atom moved. All the others leave it out. In our tests on six compounds, our DFT code and VASP differed by 0.01 eV per atom on average in the coupling's effect on the formation energy.", "The hull is built from a list of measured and predicted phases of these elements, in the same method. Most of those were relaxed by a learned potential and then loosely by DFT, which in a few left the potential's cell as it was.", "In our tests the cohesive energies of 22 transition metals missed by 0.4 eV per atom on average, and a compound carries its elements' errors in proportion.", "The states at the Fermi level are averaged over about 0.1 eV.", "A label such as Ir1 counts that element's sites, in the structure's order.", "Our list of phases has no other structure of this formula, so none was compared."], "structure": {"cell": {"a": 4.156, "c": 10.247}, "sites": [["Ca", "2g", 0, 0.5, 0.2547], ["Ir", "1a", 0, 0, 0], ["Ir", "1b", 0.5, 0.5, 0], ["Ir", "2g", 0, 0.5, 0.6331], ["Zn", "1c", 0.5, 0.5, 0.5], ["As", "1d", 0, 0, 0.5], ["As", "2g", 0, 0.5, 0.8637]], "relaxed_in": "r²SCAN", "before_relaxation": {"source": "a calculated one from the Alexandria database", "space_group": "P-4m2", "cell": {"a": 4.191, "c": 10.371}, "sites": [["Ca", "2g", 0, 0.5, 0.2548], ["Ir", "1a", 0, 0, 0], ["Ir", "1b", 0.5, 0.5, 0], ["Ir", "2g", 0, 0.5, 0.6338], ["Zn", "1c", 0.5, 0.5, 0.5], ["As", "1d", 0, 0, 0.5], ["As", "2g", 0, 0.5, 0.8641]]}}, "values": {"formation_energy_eV_per_atom": -0.655, "energy_above_hull_meV_per_atom": 33, "cohesive_energy_eV_per_atom": 4.93, "band_gap_eV": 0.0, "states_at_fermi_level_per_eV_per_atom": 0.46, "unenhanced_sommerfeld_coefficient_mJ_per_K2_per_mol_of_atoms": 1.09, "density_g_per_cm3": 10.69, "volume_Å3_per_atom": 17.7, "magnetic_order": "none", "formation_energy_with_spin_orbit_eV_per_atom": -0.636, "band_gap_with_spin_orbit_eV": 0.0, "states_at_fermi_level_with_spin_orbit_per_eV_per_atom": 0.44, "dimensions_of_bonding": 3, "is_polar": false, "nearest_neighbours_Å": {"Ir–As": 2.36, "Ir–Zn": 2.49, "Ca–Ir": 3.16}, "neighbours": {"Ca": "8 Ir (4 at 3.16 and 4 at 3.34 Å), 6 As (4 at 3.18 and 2 at 3.26 Å) and 2 Zn at 3.26 Å [CaAs₆ trigonal prism]", "Ir1 and Ir2": "4 As at 2.50 Å, 4 Ir at 2.94 Å and 4 Ca at 3.34 Å [IrAs₄ tetrahedron]", "Ir3": "3 As (1 at 2.36 and 2 at 2.49 Å), 2 Zn at 2.49 Å and 4 Ca at 3.16 Å", "Zn": "4 Ir at 2.49 Å, 4 As at 2.94 Å and 4 Ca at 3.26 Å", "As1": "4 Ir at 2.49 Å, 4 Zn at 2.94 Å and 4 Ca at 3.26 Å", "As2": "5 Ir (1 at 2.36 and 4 at 2.50 Å) and 4 Ca at 3.18 Å"}, "lowest_mixture_of_other_formulas": [{"formula": "Ca4Ir8As7", "space_group": "P2_1/m", "share_of_atoms": 0.633, "formation_energy_eV_per_atom": -0.728, "structure_is_from": "the Materials Project"}, {"formula": "Ca2ZnAs2", "space_group": "Cmc2_1", "share_of_atoms": 0.167, "formation_energy_eV_per_atom": -1.163, "structure_is_by_analogy": true}, {"formula": "Ir3Zn", "space_group": "Imm2", "share_of_atoms": 0.133, "formation_energy_eV_per_atom": -0.122, "structure_is_from": "OQMD"}, {"formula": "IrZn", "space_group": "C2/m", "share_of_atoms": 0.067, "formation_energy_eV_per_atom": -0.24, "structure_is_from": "OQMD"}], "energy_above_that_mixture_meV_per_atom": 33}, "notes_on_the_results": {"notes": ["Through its 6 As, Ca shares faces with 2 Ca, edges with 2 Ca, 9 Ir and 2 Zn, and corners with 8 Ca (Ca–As–Ca 126 to 135°), 10 Ir and 4 Zn. Through their 4 As, Ir1 and Ir2 each share edges with 4 Ca and 4 Ir, and corners with 8 Ca and 8 Ir (Ir–As–Ir 112 to 124°). Through its 3 As, Ir3 shares edges with 5 Ca and 2 Zn, and corners with 2 Ca, 10 Ir (Ir–As–Ir 108 to 124°) and 4 Zn. Through its 4 As, Zn shares edges with 4 Ca, 4 Ir and 4 Zn, and corners with 8 Ca, 8 Ir and 4 Zn (Zn–As–Zn 180°).", "The formation energy is relative to fcc Ca, fcc Ir, hcp Zn and black As (not its usual form).", "No lower state came from starting with parallel spins."]}, "run_times": {"relaxation_and_ground_state": ["The learned potential PET-MAD, first guess at the structure, which DFT may not use (10 atoms): 12 s on 4 vCPUs (Intel Xeon).", "Our DFT code, r²SCAN single point, 5 runs (10 atoms): from 16 s (196 k-points, light settings) to 24 s (486 k-points) on 4 vCPUs (AMD EPYC), summing to 99 s.", "Our DFT code, r²SCAN relaxation, 2 runs (10 atoms): 14 s (256 k-points, 6 steps) and 14 s (486 k-points, 4 steps) on 16 vCPUs (AMD EPYC).", "Our DFT code, r²SCAN single point with band energies (10 atoms, 256 k-points, bands at 126 k-points): 14 s on 16 vCPUs (AMD EPYC).", "Our DFT code, r²SCAN single point with density of states (10 atoms, 147 k-points, 1,176-point k-mesh for the density of states): 37 s on 4 vCPUs (AMD EPYC).", "Our DFT code, r²SCAN+SOC single point with density of states (10 atoms, 147 k-points, 1,176-point k-mesh for the density of states): 34 s on 16 vCPUs (AMD EPYC).", "Together these used 30 vCPU-minutes."]}}